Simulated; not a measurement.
{"material": "A free film of α (corundum, R-3c) Al2O3 with (11-20) faces, 6 layers of cations thick, at its crystal's own lattice, bare", "series": ["A free film of Al2O3, about 1.5 nm thick, at its crystal's own lattice, bare. What changes is the phase and its face.", "A free film of a compound in the phase α (corundum, R-3c) with (11-20) faces, 6 layers of cations thick, at its crystal's own lattice, bare. What changes is the compound.", "A free film of α (corundum, R-3c) Al2O3 with (11-20) faces, at its crystal's own lattice, bare. What changes is the thickness.", "A free film of α (corundum, R-3c) Al2O3 with (11-20) faces, 6 layers of cations thick, bare. What changes is the strain.", "A free film of α (corundum, R-3c) Al2O3 with (11-20) faces, 6 layers of cations thick, at its crystal's own lattice, with both faces ended alike. What changes is the ending."], "method": "Plane-wave PAW DFT in VASP 6.6.1, with static nuclei and a 600 eV cutoff, on a neutral periodic film of Al24O36 with 14 Å of vacuum and a dipole correction. It was cut from the crystal's r²SCAN+rVV10 structure (indexed on a cell of 4.750, 4.750 and 12.963 Å at 90.0°, 90.0° and 120.0°), with a face of 5.118 × 6.982 Å at 84.2°. Energies are on a 2×2 k-mesh that is shifted off Γ. Levels are on a 4×2 one with Γ, which can miss a band's edge, and so are HSE06's energies, as differences from r²SCAN+rVV10's. One-shot HSE06 is HSE06's energy and levels on r²SCAN+rVV10's orbitals, without self-consistency. There is no vibrational energy, substrate or electrode. The learned potential PET-MAD, with an electrostatic term of ours, relaxed 230 arrangements of a face on 1 cut between the layers of cations, with the inside held, and then 34 whole films. It also relaxed 6 starts made from the forms that like films take at another thickness or strain, in a smaller cell or in a like compound. With steps from PET-MAD, r²SCAN+rVV10 relaxed 4 structures, and this is the lowest that keeps the phase. The others ended +0.08, +0.15 and +0.29 eV from it. No larger cell was searched, and no other phase unless this film or a like one fell into it. Every atom was free, with no symmetry. The other functionals' values are single points on that structure and on its crystal's. Quantum ESPRESSO's are from its version 7.5, on PseudoDojo's norm-conserving files at 90 Ry. By our own marks, a film keeps its phase if at most a twentieth of its middle layers' bonds break, as few are new, and as vectors they lie within 0.35 Å of the crystal's on average. A bond that moves by over 1.2 Å counts as broken.", "known_errors": ["r²SCAN+rVV10's bare surface energies, as means over Wulff shapes, against 17 measured on oxides, nearly all by calorimetry on powders: 28% off on average (our mark is 25%), and 7 are too large in size; the changes between them are 79% off (mark 50%), and 37 of 49 go the right way. This missed our marks. The measurements disagree too: monoclinic ZrO2 has 3.45 J/m² by its heat of solution (Radha et al., 2009), and 1.93 by that of adsorbing water (Drazin and Castro, 2015).", "r²SCAN+rVV10's shifts of the outer atoms, against 18 from diffraction on TiO2, Al2O3, MgO and ZnO: 64% off on average (our mark is 40%), and 12 are too large in size; 16 of 18 have the right sign. This missed our marks.", "The crystals' ionisation energies in HSE06, one-shot or self-consistent, against 9 from photoemission on oxides and GaN: 7% off on average (our mark is 10%), and 3 are too large in size; the changes between them are 71% off (mark 50%), and 24 of 27 go the right way. This missed our marks.", "A search with twice the effort, from another seed, found a lower form, by over 0.02 J/m², in 0 of 40 bare films that keep their phase. The largest gain was 0.00 J/m², or 0% of their mean surface energy.", "The records give the forms so found, but a film with no such start may have missed as much.", "In PBEsol, Quantum ESPRESSO's energies for each area differ from VASP's by 1.1% on average, in 82 of our bare films.", "On average over the 27 of our bare Al2O3 films that had both, one-shot HSE06 differs from self-consistent HSE06 by 0.2% in the energy for each area, +0.06 eV (+0.8%) in the ionisation energy and -0.01 eV (-0.2%) in the gap."], "thickness_at_the_crystal's_density_nm": 1.42, "r²SCAN+rVV10_phase": "Of the 72 bonds that its middle has as cut, it has broken 0, and it has made 0 new. As vectors they lie 0.02 Å from the crystal's. The coordination there is 5.8. So it keeps its phase.", "energies": {"about": "The film's energy over that of its crystal, for the area of its two faces, so it's their mean.", "surface_energy_J_per_m2": {"r²SCAN+rVV10": 2.533, "r²SCAN": 2.29, "PBEsol": 2.156, "LDA": 2.404, "one-shot HSE06": 2.127, "PBEsol in Quantum ESPRESSO": 2.217, "spread_as_percent_of_the_main_value": 16}, "the_compound's_usual_phase": "α (corundum, R-3c)", "the_film's_energy_over_that_phase's_crystal_meV_per_cation": {"r²SCAN+rVV10": 468.3, "r²SCAN": 423.4, "PBEsol": 398.6, "LDA": 444.5, "one-shot HSE06": 393.2}}, "r²SCAN+rVV10_stress": {"about": "The film's stress beyond its crystal's, as the mean of its two faces. It's positive where a face would shrink, and x is along the cell's first axis.", "surface_stress_N_per_m": {"xx": 0.5, "yy": 3.37, "xy": -1.27}}, "levels_eV": {"the_top's_vacuum_over_the_bottom's": {"r²SCAN+rVV10": 0.0, "r²SCAN": 0.0, "PBEsol": 0.0, "LDA": 0.0}, "about_the_edges": "Against the vacuum beside each face. The film's own edges are its last filled and first empty levels, wherever in the film they lie. The crystal's edges are those of the bulk, placed by the mean potential at the middle layers' cations, so they leave out surface states and confinement.", "the_film's_own_edges": {"r²SCAN+rVV10": {"top": {"ionisation_energy": 7.27, "electron_affinity": 3.23}, "bottom": {"ionisation_energy": 7.27, "electron_affinity": 3.23}, "gap": 4.04}, "one-shot HSE06": {"top": {"ionisation_energy": 8.11, "electron_affinity": 3.05}, "bottom": {"ionisation_energy": 8.11, "electron_affinity": 3.05}, "gap": 5.07}}, "the_crystal's_edges": {"r²SCAN+rVV10": {"top": {"ionisation_energy": 8.83, "electron_affinity": 1.64}, "bottom": {"ionisation_energy": 8.83, "electron_affinity": 1.64}, "gap": 7.19}, "one-shot HSE06": {"top": {"ionisation_energy": 9.64, "electron_affinity": 1.5}, "bottom": {"ionisation_energy": 9.64, "electron_affinity": 1.5}, "gap": 8.14}}}, "r²SCAN+rVV10_structure": {"about": "Coordinations are Hoppe's effective ones, with their weighted bond lengths. An anion's charge is Bader's, with its hydrogens'. A face's anions are those down to 1.2 Å under its outer layer of cations.", "space_group_within_0.05_A": "P2/c", "its_cut_leaves_two_like_faces": true, "the_crystal": {"coordination": 5.8, "bond_A": 1.899, "bader_charge_e": 2.52, "anions": ["6 O on 4 cations at 1.91 Å, -1.68 e"]}, "layers_of_cations_from_the_top": {"coordination": [4.5, 5.8, 5.8, 5.8, 5.8, 4.5], "bond_A": [1.851, 1.9, 1.899, 1.899, 1.9, 1.851], "bader_charge_e": [2.5, 2.52, 2.52, 2.52, 2.52, 2.5]}, "spacings_between_them_A": [2.358, 2.381, 2.375, 2.381, 2.358], "their_changes_from_the_crystal's_percent": [-0.7, 0.3, 0.0, 0.3, -0.7], "each_face's_anions_and_any_foreign_ones_inside": {"top": ["1 O on 2 cations at 1.72 Å, -1.62 e", "2 O on 3 cations at 1.84 Å, -1.65 e", "3 O on 4 cations at 1.96 Å, -1.68 e"], "bottom": ["1 O on 2 cations at 1.73 Å, -1.62 e", "2 O on 3 cations at 1.84 Å, -1.65 e", "3 O on 4 cations at 1.96 Å, -1.68 e"]}, "cell_A": [[5.118, 0.0, 0.0], [0.71, 6.946, 0.0], [0.0, 0.0, 27.7]], "fractional_positions": {"O": "0.9959 0.7492 0.7476; 0.6400 0.0986 0.7385; 0.3515 0.3999 0.7385; 0.6471 0.5992 0.6919; 0.3445 0.8992 0.6919; 0.9958 0.2492 0.6836; 0.4958 0.2492 0.6584; 0.8459 0.9032 0.6538; 0.1457 0.5952 0.6538; 0.8419 0.4021 0.6029; 0.1497 0.0963 0.6029; 0.4958 0.7492 0.5963; 0.9958 0.7492 0.5760; 0.3420 0.4027 0.5684; 0.6495 0.0957 0.5684; 0.3429 0.9017 0.5168; 0.6486 0.5967 0.5168; 0.9957 0.2492 0.5100; 0.4957 0.2492 0.4900; 0.1486 0.5967 0.4832; 0.8429 0.9016 0.4832; 0.8420 0.4027 0.4316; 0.1495 0.0957 0.4316; 0.4957 0.7492 0.4240; 0.9958 0.7492 0.4037; 0.6496 0.0963 0.3971; 0.3418 0.4021 0.3971; 0.6457 0.5952 0.3462; 0.3459 0.9032 0.3462; 0.9957 0.2492 0.3416; 0.4957 0.2492 0.3164; 0.8445 0.8992 0.3081; 0.1471 0.5992 0.3081; 0.8515 0.3999 0.2615; 0.1400 0.0986 0.2615; 0.4959 0.7493 0.2524", "Al": "0.7344 0.8611 0.7156; 0.2573 0.6374 0.7156; 0.3109 0.1543 0.7124; 0.6807 0.3441 0.7124; 0.2029 0.8501 0.6303; 0.7887 0.6483 0.6303; 0.1973 0.3531 0.6274; 0.7943 0.1452 0.6274; 0.2901 0.6489 0.5430; 0.7014 0.8495 0.5430; 0.2929 0.1462 0.5427; 0.6986 0.3521 0.5427; 0.7929 0.1462 0.4573; 0.1986 0.3521 0.4573; 0.2014 0.8495 0.4570; 0.7901 0.6489 0.4570; 0.2943 0.1452 0.3726; 0.6973 0.3531 0.3726; 0.2887 0.6483 0.3697; 0.7029 0.8501 0.3697; 0.8108 0.1543 0.2877; 0.1806 0.3441 0.2877; 0.7573 0.6374 0.2844; 0.2344 0.8611 0.2844"}}, "run_times": ["a search of the faces with the learned potential PET-MAD, 2 runs (60 atoms): 154 to 241 s each on 16 vCPUs (AMD EPYC).", "relaxations with the learned potential PET-MAD (60 atoms): 22 s on 8 vCPUs (Intel Xeon).", "a film's PBEsol single point in Quantum ESPRESSO (60 atoms): 687 s on 16 vCPUs (AMD EPYC).", "a crystal's PBEsol single point in Quantum ESPRESSO (10 atoms): 27 s on 8 vCPUs (Intel Xeon)."]}